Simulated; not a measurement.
{"formula": "In2AlP3", "space_group": "I-4m2", "property": "Seebeck coefficient against doping and temperature", "of": {"carriers": "electrons"}, "method": {"name": "Boltzmann equation at a constant relaxation time, on r²SCAN's bands with spin–orbit coupling", "program": "The DFT code and BoltzTraP2 26.3.1", "known_error": "In our only tests with gaps over 1 eV in r²SCAN, on three oxides and TiCoSb, whose gaps reach 2.2 eV, it fell short of all 14 measured coefficients, typically by a third. Our checks add no k-points between the lines that a note describes, so a value can occasionally be off by several times what they show, above all where many bands cross near an edge, as in a supercell."}, "notes": ["Each mass is that of one parabolic band with as many electrons and the same conductivity or Seebeck coefficient.", "The values without an axis are for grains of all orientations side by side.", "While one sign of carrier conducts, the coefficient depends on how the relaxation time changes with energy, and not on its length. The second set of values has scattering in proportion to the density of states, which in doped crystals missed measurements by more, nearly always falling short, and sometimes had the wrong sign.", "Doping only moves the Fermi level in the static crystal's bands, which is crude at 10²¹ per cm³. Phonon drag and polarons are left out, and whether the crystal can be so doped or so heated isn't calculated.", "The remaining notes are on the crystal's structure and ground state.", "The gap in r²SCAN is typically 20 to 30% too narrow, by our tests."], "structure": {"cell": {"a": 4.067, "c": 17.308}, "sites": [["In", "4e", 0, 0, 0.3377], ["Al", "2a", 0, 0, 0], ["P", "2c", 0, 0.5, 0.25], ["P", "4f", 0, 0.5, 0.5737]], "relaxed_in": "r²SCAN", "starting_structure": "a calculated one, made by putting other elements into a structure from the Materials Project or the Crystallography Open Database and relaxing it with the learned potential PET-OMat"}, "values": {"net_doping_per_cm3": [1e+18, 1e+19, 1e+20, 1e+21], "seebeck_coefficient_microvolt_per_K": {"300 K": [-273, -143, -100, -48], "600 K": [-475, -300, -176, -88], "900 K": [-602, -410, -245, -125]}, "seebeck_coefficient_with_scattering_by_density_of_states_microvolt_per_K": {"300 K": [-199, -34, 0, -4], "600 K": [-317, -132, -16, -19], "900 K": [-412, -219, -65, -33]}, "seebeck_coefficient_by_axis_microvolt_per_K": {"a": {"300 K": [-278, -148, -97, -51], "600 K": [-477, -300, -172, -90], "900 K": [-600, -408, -242, -125]}, "c": {"300 K": [-258, -123, -114, null], "600 K": [-468, -298, -192, -81], "900 K": [-610, -419, -257, -125]}}, "conductivity_over_relaxation_time_1e18_per_ohm_m_s": {"300 K": [0.17, 1.4, 8.7, 63], "600 K": [0.11, 1.0, 8.1, 61], "900 K": [0.084, 0.82, 7.4, 59]}, "conductivity_over_relaxation_time_by_axis_1e18_per_ohm_m_s": {"a": {"300 K": [0.2, 1.7, 11, 72], "600 K": [0.13, 1.2, 9.8, 71], "900 K": [0.1, 0.99, 8.8, 70]}, "c": {"300 K": [0.11, 0.82, 4.5, 44], "600 K": [0.065, 0.59, 4.6, 40], "900 K": [0.049, 0.48, 4.4, 38]}}, "undoped_seebeck_coefficient_microvolt_per_K": {"900 K": -340}, "undoped_seebeck_coefficient_with_scattering_by_density_of_states_microvolt_per_K": {"900 K": -853}, "undoped_seebeck_coefficient_by_axis_microvolt_per_K": {"a": {"900 K": -409}, "c": {"900 K": null}}, "undoped_conductivity_over_relaxation_time_1e18_per_ohm_m_s": {"900 K": 0.00011}, "undoped_conductivity_over_relaxation_time_by_axis_1e18_per_ohm_m_s": {"a": {"900 K": 0.00013}, "c": {"900 K": 7.6e-05}}, "undoped_carriers_of_each_sign_per_cm3": {"900 K": 860000000000000.0}, "fermi_level_above_the_conduction_band_bottom_eV": {"300 K": [-0.01, 0.08, 0.2, 0.43], "600 K": [-0.11, 0.01, 0.16, 0.41], "900 K": [-0.27, -0.09, 0.11, 0.39]}, "conductivity_mass_in_electron_masses": {"300 K": [0.17, 0.2, 0.32, 0.45], "600 K": [0.25, 0.27, 0.35, 0.46], "900 K": [0.34, 0.34, 0.38, 0.48]}, "seebeck_mass_in_electron_masses": {"300 K": [0.18, 0.27, 0.77, 1.6], "600 K": [0.43, 0.51, 0.83, 1.5], "900 K": [0.77, 0.81, 1.0, 1.6]}, "highest_power_factor_over_relaxation_time_1e10_W_per_m_K2_s": {"300 K": 15, "600 K": 47, "900 K": 92}, "doping_at_that_power_factor_per_cm3": {"300 K": 1e+21, "600 K": 1e+21, "900 K": 1e+21}, "seebeck_coefficient_at_that_power_factor_microvolt_per_K": {"300 K": -49, "600 K": -88, "900 K": -125}, "with_a_coefficient_of_at_least_100_microvolt_per_K": {"highest_power_factor_over_relaxation_time_1e10_W_per_m_K2_s": {"300 K": 8.6, "600 K": 41}, "doping_at_that_power_factor_per_cm3": {"300 K": 1e+20, "600 K": 6e+20}, "seebeck_coefficient_at_that_power_factor_microvolt_per_K": {"300 K": -101, "600 K": -101}}, "gap_of_these_bands_eV": 1.75}, "ground_state": {"method": "r²SCAN", "program": "dft", "energy_above_hull_meV_per_atom": 15, "magnetic_order": "none"}, "notes_on_the_results": {"notes": ["The bands have a gap of 1.75 eV, against a gap of 1.77 eV without spin–orbit coupling.", "Within 0.3 eV of their bottom, the conduction bands have minima at Γ (one valley), at the zone-boundary point k = (0, 0, 1) (one valley, 0.13 eV higher) and at the zone-boundary point k = (0.5, 0.5, 0) (2 valleys, 0.16 eV higher). Here k is in the reciprocal axes of the conventional cell. Valleys with a barrier of under 15 meV between them count as one. Where two bands cross, the interpolation can make the crossing look like a valley.", "The sums count the calculated bands' states within 1.2 eV of the band edges, with BoltzTraP2's limit on the Fermi function's argument (fd._FD_XMAX) set to 60. For the second set, our script finds the mean squared velocity at each energy in bins of 0.005 meV, on up to eight randomly shifted k-meshes.", "BoltzTraP2 interpolated the bands from 611 k-points that symmetry leaves distinct, and misses further points near the edges by about 1 meV. The crystal's lattice planes lie up to 8.7 Å apart, so each k-point near a band edge was put on a line of 12 across the zone, at right angles to those planes. As a check, the sums were repeated with lines of half as many, and with a Fourier series that is smoother from one line to the next, each time with other random shifts. That changes the given tables of Seebeck coefficients and conductivities by 5% or less, with a coefficient's size taken as at least 86 μV/K and at most 500. Any that it changes by over 5%, or doesn't give, is null, as is an axis's coefficient wherever its conductivity is. So is any mass or power factor that rests on one, or itself changes by over 10%, or whose best doping isn't settled.", "The undoped values hang on the gap, and the coefficient above all on the assumption that electrons and holes have the same relaxation time. At 900 K they hold only for a perfect crystal, since a real one's defects can outnumber so few carriers. At 300 and 600 K so few carriers cross the gap that they aren't given.", "The highest power factor is sought among the dopings of 10¹⁷ to 10²¹ per cm³ that give the coefficient the carriers' own sign, and leave the Fermi level within 0.5 eV of the gap. At 600 and 900 K it is still rising at one of those limits. At 300 and 600 K its coefficient is under 100 μV/K in size, so the carriers' own conduction of heat would leave a poor thermoelectric."]}, "run_times": {"this_property": ["r²SCAN+SOC single point with band energies, 4 runs (6 atoms, 64 k-points): from 14 s (bands at 19 k-points) to 2.5 min (bands at 180 k-points) on 4 vCPUs, summing to 5.4 min.", "r²SCAN+SOC single point with band energies, 2 runs (6 atoms, 64 k-points): 16 s (bands at 121 k-points) and 16 s (bands at 119 k-points) on 16 vCPUs (AMD EPYC).", "BoltzTraP2, band interpolation and Boltzmann transport, 3 runs (6 atoms, 14 bands): from 37 s (611 irreducible k-points) to 50 s (481 irreducible k-points) on 4 vCPUs (AMD EPYC), summing to 2.3 min.", "BoltzTraP2, band interpolation and search for valleys (6 atoms, 14 bands, 257 irreducible k-points): 12 s on 4 vCPUs (AMD EPYC).", "Together these used 40 vCPU-minutes."]}}